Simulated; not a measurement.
{"formula": "Sc2CoIn", "space_group": "P4/mmm", "property": "magnetocrystalline anisotropy and orbital moments", "method": {"name": "r²SCAN with spin–orbit coupling, in the projected form, by second variation, summed by tetrahedra", "program": "dft", "known_error": "On 20 ferromagnetic metals in our tests, given their measured structures and orders, it had the measured easy direction for 16 and the anisotropy constant within a factor of two for 10, but another order can reverse its sign. r²SCAN has no unique form for spins that can tilt. On 60 random magnets with small cells, in the DFT code but with smearing, older PAW data and coarser k-meshes, the spin–orbit part in its multicollinear form, which we trust less, differed from the projected form's by a median of 21%, and had the other sign for 6. In the projected form, second variation came within 10% of self-consistent runs for 56 of the 58 of those that had both."}, "notes": ["The anisotropy is for 0 K, and includes the dipolar energy. We haven't tested the orbital moments against measurements.", "The remaining notes are on the crystal's structure and ground state.", "r²SCAN can give a metal moments that are too large, or that the real one lacks, and can choose the wrong order."], "caution": "The crystal's structure or ground state is in some doubt; see the notes after the results.", "structure": {"cell": {"a": 3.276, "c": 7.12}, "sites": [["Sc", "2g", 0, 0, 0.2111], ["Co", "1c", 0.5, 0.5, 0], ["In", "1d", 0.5, 0.5, 0.5]], "relaxed_in": "r²SCAN", "starting_structure": "a calculated one from the Open Quantum Materials Database"}, "values": {"anisotropy_constant_MJ_per_m3": -0.13, "anisotropy_energy_meV_per_magnetic_atom": -0.062, "easy_plane_at_right_angles_to": "c", "direction_is_clear_of_the_k_point_error": true, "spin_magnetisation_T": 0.16, "orbital_moments_μB": {"spins along c": {"Sc": -0.008, "Co": 0.049, "In": -0.003}, "spins along a": {"Sc": -0.004, "Co": 0.057, "In": -0.002}}}, "ground_state": {"method": "r²SCAN", "program": "dft", "energy_above_hull_meV_per_atom": 0, "magnetic_order": "ferromagnetic", "kind_of_order_is_decided_in_this_method": false}, "notes_on_the_results": {"notes": ["Spin–orbit coupling is added to the collinear state by second variation. In r²SCAN the spin moments within atomic spheres are Sc −0.14, Co 1.59, In 0.04 μB.", "The spins lie in the plane at right angles to c. Along c they cost 0.062 meV per magnetic atom more, so K = −0.129 MJ/m³, to within about 0.004 from the k-points and how they are summed.", "In meV per magnetic atom, the energy along a less that along c is made of −0.056 from spin–orbit coupling in second variation with smearing, +0.002 from removing the smearing and −0.008 from the dipolar fields between the atoms (without a sample's shape). Half the change in each element's spin–orbit energy is Sc −0.003, Co −0.036, In −0.016. That splits what two elements cause together equally between them, and would add up to the first part if second order were exact.", "Orbital moments are means over a site's atoms, projected on orthogonalised (Löwdin) atomic orbitals, in second variation, and positive where parallel to the atom's spin.", "The anisotropy field 2|K|/M would be 1.99 T, but no field, magnetic hardness or energy product is given as a value where μ₀M is under 0.2 T.", "The dipolar part is summed over the spin density of the run without spin–orbit coupling. It leaves out each atom's field on itself, taking an atom to be all the points that lie nearest to it.", "In its projected form, r²SCAN sees the spin density only along the direction that is being tested, so a tilt of the spins away from that direction has no exchange field.", "The finest k-mesh has 3,888 points. The directions' energies are summed on it by tetrahedra, which have no smearing but converge more slowly with the k-mesh. The density, the spin and orbital moments and the elements' shares have a Gaussian smearing of 0.1 eV. The PAW data and the cutoff, of 561 eV, are the defaults of the DFT code.", "The remaining notes are on the crystal's structure and ground state.", "The magnetic order is undecided, since the lowest states are too close to rank with confidence."]}, "run_times": {"this_property": ["r²SCAN single point (4 atoms, 486 k-points, spin-polarised): 13 s on 4 vCPUs (Intel Xeon).", "NumPy and SciPy, dipolar sum over the spin density: 2 s on 4 vCPUs (Intel Xeon).", "r²SCAN single point with force-theorem magnetic anisotropy, continued from the converged state (4 atoms, 486 k-points, 3,888-point k-mesh for the non-self-consistent bands, spin-polarised): 78 s on 4 vCPUs (Intel Xeon).", "Together these used 6.2 vCPU-minutes."]}}